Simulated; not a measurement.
{"material": "amorphous Sr₀.₈In₀.₂O₁.₁ on 4H-SiC", "family": "amorphous insulators on GaN and silicon carbide", "design": {"channel": "4H-SiC", "host": "Sr", "guest": "In", "share": 0.2, "nitrogen": 0}, "what": "one periodic stack of amorphous Sr₀.₈In₀.₂O₁.₁ and 4H-SiC(0001), with two interfaces", "formula": "In10Sr40C120H24O67Si120", "method": "Quenched from the melt with the learned potential PET-MAD, and partly relaxed in r²SCAN with the channel's inner planes held. The barriers use this stack's line-up, HSE06 edges for the channel, and dielectric-dependent PBE0 edges for the vibrating glass. The channel is two mirrored halves, whose backs are capped with hydrogen and face each other across a gap.", "check_against_measurements": {"summary": "Barriers for holes were compared with 18 photoemission values from three groups, mostly of simple oxides on GaN. A change of insulator within one group's values was 0.63 eV off, against 1.03 eV for predicting no change, but among the metal oxides alone it was hardly better than predicting no change. Barriers for electrons failed the same check (1.6 eV off, no better than no change), and oxynitrides, the interface's own dipole and the other properties are unchecked.", "properties": {"barrier for holes": {"bar": "missed, with an error in a change of 0.63 eV, where 0.5 was allowed and predicting no change gives 1.03", "least_change_taken_as_resolved": "0.65 eV"}}, "failed": {"barrier for electrons": "an error in a change of 1.63 eV, against a bar of 0.50 and 1.60 for predicting no change"}}, "known_limit": "Against 12 measured cases on GaN and SiC, ten of this method's conduction edges were within about 0.8 eV, as often high as low. MgO's was about 3 eV too low, and that of an oxide of Al and Ti 1.5 eV too high. So a change in the barrier for electrons between insulators was no better than predicting none.", "caveats": ["By our own rule, a cell is partly crystallised if its cations' strongest Bragg peak is over half a perfect crystal's. Glassy ones have 0.15 to 0.4 of it, and some lie between.", "The hybrid's gaps of these glasses can miss those of real films by about 2 eV either way. Silica's is 9.9 eV against a measured 8.9 (Afanas'ev and Stesmans, 2000), and MgO's barriers on GaN are 2.3 eV for holes and 0.1 for electrons, against a measured 1.2 and 2.8 (Supardan and colleagues, 2019)."], "quench_ps": 13.8, "partly_crystallised": false, "strongest_bragg_peak_of_the_cations": 0.24, "barriers_ev": {"electrons": -1.45, "holes": 2.478}, "r2scan_gap_at_one_k_point_ev": 0.955, "largest_force_left_ev_angstrom": 0.472, "structure_from_learned_potential": {"lattice_angstrom": [[9.228, 5.328, 0.0], [-9.228, 5.328, 0.0], [0.0, 0.0, 51.568]], "sites_fractional": [["Si", 0.0019, 0.4964, 0.5317], ["Si", 0.1683, 0.8326, 0.5336], ["Si", 0.002, 0.0012, 0.5334], ["Si", 0.1703, 0.333, 0.5311], ["Si", 0.3314, 0.665, 0.52], ["Si", 0.3354, 0.1686, 0.5329], ["Si", 0.5028, 0.5103, 0.5321], ["Si", 0.6639, 0.8334, 0.5315], ["Si", 0.4961, 0.0007, 0.5334], ["Si", 0.6674, 0.3349, 0.5341], ["Si", 0.8322, 0.6678, 0.5322], ["Si", 0.8318, 0.1644, 0.5322], ["C", 0.1639, 0.6654, 0.5187], ["C", 0.3323, 1.0, 0.5199], ["C", 0.168, 0.1666, 0.5196], ["C", 0.3331, 0.4984, 0.5176], ["C", 0.4976, 0.8347, 0.5185], ["C", 0.5021, 0.3385, 0.5206], ["C", 0.668, 0.67, 0.5186], ["C", 0.8334, 0.9995, 0.5199], ["C", 0.665, 0.1661, 0.5205], ["C", 0.8355, 0.4997, 0.5203], ["C", 0.0022, 0.8339, 0.5203], ["C", 0.0009, 0.3308, 0.5194], ["Si", 0.1643, 0.6668, 0.4816], ["Si", 0.333, 0.0007, 0.4834], ["Si", 0.1664, 0.1657, 0.4832], ["Si", 0.3335, 0.4981, 0.4812], ["Si", 0.5012, 0.8355, 0.4816], ["Si", 0.501, 0.3343, 0.4837], ["Si", 0.6676, 0.6672, 0.4827], ["Si", 0.8341, 0.9998, 0.4833], ["Si", 0.6659, 0.167, 0.4836], ["Si", 0.8329, 0.4992, 0.4834], ["Si", 0.0006, 0.8342, 0.4836], ["Si", 0.9991, 0.3319, 0.4829], ["C", 0.1667, 0.5, 0.4705], ["C", 0.3333, 0.8333, 0.4705], ["C", 0.1667, 1.0, 0.4705], ["C", 0.3333, 0.3333, 0.4705], ["C", 0.5, 0.6667, 0.4705], ["C", 0.5, 0.1667, 0.4705], ["C", 0.6667, 0.5, 0.4705], ["C", 0.8333, 0.8333, 0.4705], ["C", 0.6667, 1.0, 0.4705], ["C", 0.8333, 0.3333, 0.4705], ["C", 0.0, 0.6667, 0.4705], ["C", 0.0, 0.1667, 0.4705], ["Si", 0.1667, 0.5, 0.4338], ["Si", 0.3333, 0.8333, 0.4338], ["Si", 0.1667, 1.0, 0.4338], ["Si", 0.3333, 0.3333, 0.4338], ["Si", 0.5, 0.6667, 0.4338], ["Si", 0.5, 0.1667, 0.4338], ["Si", 0.6667, 0.5, 0.4338], ["Si", 0.8333, 0.8333, 0.4338], ["Si", 0.6667, 1.0, 0.4338], ["Si", 0.8333, 0.3333, 0.4338], ["Si", 0.0, 0.6667, 0.4338], ["Si", 0.0, 0.1667, 0.4338], ["C", 0.1667, 0.6667, 0.4215], ["C", 0.3333, 0.0, 0.4215], ["C", 0.1667, 0.1667, 0.4215], ["C", 0.3333, 0.5, 0.4215], ["C", 0.5, 0.8333, 0.4215], ["C", 0.5, 0.3333, 0.4215], ["C", 0.6667, 0.6667, 0.4215], ["C", 0.8333, 0.0, 0.4215], ["C", 0.6667, 0.1667, 0.4215], ["C", 0.8333, 0.5, 0.4215], ["C", 0.0, 0.8333, 0.4215], ["C", 0.0, 0.3333, 0.4215], ["Si", 0.1667, 0.6667, 0.3849], ["Si", 0.3333, 0.0, 0.3849], ["Si", 0.1667, 0.1667, 0.3849], ["Si", 0.3333, 0.5, 0.3849], ["Si", 0.5, 0.8333, 0.3849], ["Si", 0.5, 0.3333, 0.3849], ["Si", 0.6667, 0.6667, 0.3849], ["Si", 0.8333, 0.0, 0.3849], ["Si", 0.6667, 0.1667, 0.3849], ["Si", 0.8333, 0.5, 0.3849], ["Si", 0.0, 0.8333, 0.3849], ["Si", 0.0, 0.3333, 0.3849], ["C", 1.0, 0.5, 0.3728], ["C", 0.1667, 0.8333, 0.3728], ["C", 0.0, 0.0, 0.3728], ["C", 0.1667, 0.3333, 0.3728], ["C", 0.3333, 0.6667, 0.3728], ["C", 0.3333, 0.1667, 0.3728], ["C", 0.5, 0.5, 0.3728], ["C", 0.6667, 0.8333, 0.3728], ["C", 0.5, 1.0, 0.3728], ["C", 0.6667, 0.3333, 0.3728], ["C", 0.8333, 0.6667, 0.3728], ["C", 0.8333, 0.1667, 0.3728], ["Si", 1.0, 0.5, 0.3361], ["Si", 0.1667, 0.8333, 0.3361], ["Si", 0.0, 0.0, 0.3361], ["Si", 0.1667, 0.3333, 0.3361], ["Si", 0.3333, 0.6667, 0.3361], ["Si", 0.3333, 0.1667, 0.3361], ["Si", 0.5, 0.5, 0.3361], ["Si", 0.6667, 0.8333, 0.3361], ["Si", 0.5, 1.0, 0.3361], ["Si", 0.6667, 0.3333, 0.3361], ["Si", 0.8333, 0.6667, 0.3361], ["Si", 0.8333, 0.1667, 0.3361], ["C", 0.1667, 0.6667, 0.3239], ["C", 0.3333, 0.0, 0.3239], ["C", 0.1667, 0.1667, 0.3239], ["C", 0.3333, 0.5, 0.3239], ["C", 0.5, 0.8333, 0.3239], ["C", 0.5, 0.3333, 0.3239], ["C", 0.6667, 0.6667, 0.3239], ["C", 0.8333, 0.0, 0.3239], ["C", 0.6667, 0.1667, 0.3239], ["C", 0.8333, 0.5, 0.3239], ["C", 0.0, 0.8333, 0.3239], ["C", 0.0, 0.3333, 0.3239], ["H", 0.1667, 0.6667, 0.3031], ["H", 0.3333, 0.0, 0.3031], ["H", 0.1667, 0.1667, 0.3031], ["H", 0.3333, 0.5, 0.3031], ["H", 0.5, 0.8333, 0.3031], ["H", 0.5, 0.3333, 0.3031], ["H", 0.6667, 0.6667, 0.3031], ["H", 0.8333, 0.0, 0.3031], ["H", 0.6667, 0.1667, 0.3031], ["H", 0.8333, 0.5, 0.3031], ["H", 0.0, 0.8333, 0.3031], ["H", 0.0, 0.3333, 0.3031], ["Si", 0.0081, 0.5029, 0.9988], ["Si", 0.162, 0.8273, 0.9986], ["Si", 0.0028, 0.0005, 0.0002], ["Si", 0.1701, 0.3374, 0.0097], ["Si", 0.3339, 0.6704, 0.0007], ["Si", 0.3366, 0.1744, 0.9984], ["Si", 0.5027, 0.504, 0.999], ["Si", 0.669, 0.8397, 0.9984], ["Si", 0.4955, 0.0011, 0.9988], ["Si", 0.6683, 0.3316, 0.9982], ["Si", 0.8325, 0.6698, 0.9991], ["Si", 0.8391, 0.1666, 0.9984], ["C", 0.1675, 0.667, 0.0128], ["C", 0.3287, 0.0018, 0.0111], ["C", 0.1698, 0.1695, 0.0129], ["C", 0.3372, 0.5042, 0.0132], ["C", 0.5011, 0.8368, 0.0118], ["C", 0.5037, 0.3366, 0.0115], ["C", 0.6664, 0.6704, 0.0118], ["C", 0.8365, 0.0021, 0.0121], ["C", 0.6696, 0.1663, 0.0111], ["C", 0.8367, 0.5005, 0.0105], ["C", 0.0004, 0.8333, 0.0123], ["C", 0.0009, 0.3349, 0.0127], ["Si", 0.1665, 0.6675, 0.0488], ["Si", 0.3325, 0.0003, 0.0479], ["Si", 0.1673, 0.1657, 0.0498], ["Si", 0.3354, 0.5019, 0.0499], ["Si", 0.5006, 0.8347, 0.0483], ["Si", 0.5015, 0.3338, 0.0482], ["Si", 0.667, 0.6676, 0.0482], ["Si", 0.8328, 0.9995, 0.0484], ["Si", 0.6668, 0.1661, 0.0479], ["Si", 0.8338, 0.5003, 0.0478], ["Si", 0.9997, 0.8328, 0.0485], ["Si", 0.9984, 0.3334, 0.0497], ["C", 0.1667, 0.5, 0.0609], ["C", 0.3333, 0.8333, 0.0609], ["C", 0.1667, 1.0, 0.0609], ["C", 0.3333, 0.3333, 0.0609], ["C", 0.5, 0.6667, 0.0609], ["C", 0.5, 0.1667, 0.0609], ["C", 0.6667, 0.5, 0.0609], ["C", 0.8333, 0.8333, 0.0609], ["C", 0.6667, 1.0, 0.0609], ["C", 0.8333, 0.3333, 0.0609], ["C", 0.0, 0.6667, 0.0609], ["C", 0.0, 0.1667, 0.0609], ["Si", 0.1667, 0.5, 0.0977], ["Si", 0.3333, 0.8333, 0.0977], ["Si", 0.1667, 1.0, 0.0977], ["Si", 0.3333, 0.3333, 0.0977], ["Si", 0.5, 0.6667, 0.0977], ["Si", 0.5, 0.1667, 0.0977], ["Si", 0.6667, 0.5, 0.0977], ["Si", 0.8333, 0.8333, 0.0977], ["Si", 0.6667, 1.0, 0.0977], ["Si", 0.8333, 0.3333, 0.0977], ["Si", 0.0, 0.6667, 0.0977], ["Si", 0.0, 0.1667, 0.0977], ["C", 0.1667, 0.6667, 0.1099], ["C", 0.3333, 0.0, 0.1099], ["C", 0.1667, 0.1667, 0.1099], ["C", 0.3333, 0.5, 0.1099], ["C", 0.5, 0.8333, 0.1099], ["C", 0.5, 0.3333, 0.1099], ["C", 0.6667, 0.6667, 0.1099], ["C", 0.8333, 0.0, 0.1099], ["C", 0.6667, 0.1667, 0.1099], ["C", 0.8333, 0.5, 0.1099], ["C", 0.0, 0.8333, 0.1099], ["C", 0.0, 0.3333, 0.1099], ["Si", 0.1667, 0.6667, 0.1465], ["Si", 0.3333, 0.0, 0.1465], ["Si", 0.1667, 0.1667, 0.1465], ["Si", 0.3333, 0.5, 0.1465], ["Si", 0.5, 0.8333, 0.1465], ["Si", 0.5, 0.3333, 0.1465], ["Si", 0.6667, 0.6667, 0.1465], ["Si", 0.8333, 0.0, 0.1465], ["Si", 0.6667, 0.1667, 0.1465], ["Si", 0.8333, 0.5, 0.1465], ["Si", 0.0, 0.8333, 0.1465], ["Si", 0.0, 0.3333, 0.1465], ["C", 1.0, 0.5, 0.1586], ["C", 0.1667, 0.8333, 0.1586], ["C", 0.0, 0.0, 0.1586], ["C", 0.1667, 0.3333, 0.1586], ["C", 0.3333, 0.6667, 0.1586], ["C", 0.3333, 0.1667, 0.1586], ["C", 0.5, 0.5, 0.1586], ["C", 0.6667, 0.8333, 0.1586], ["C", 0.5, 1.0, 0.1586], ["C", 0.6667, 0.3333, 0.1586], ["C", 0.8333, 0.6667, 0.1586], ["C", 0.8333, 0.1667, 0.1586], ["Si", 1.0, 0.5, 0.1953], ["Si", 0.1667, 0.8333, 0.1953], ["Si", 0.0, 0.0, 0.1953], ["Si", 0.1667, 0.3333, 0.1953], ["Si", 0.3333, 0.6667, 0.1953], ["Si", 0.3333, 0.1667, 0.1953], ["Si", 0.5, 0.5, 0.1953], ["Si", 0.6667, 0.8333, 0.1953], ["Si", 0.5, 1.0, 0.1953], ["Si", 0.6667, 0.3333, 0.1953], ["Si", 0.8333, 0.6667, 0.1953], ["Si", 0.8333, 0.1667, 0.1953], ["C", 0.1667, 0.6667, 0.2075], ["C", 0.3333, 0.0, 0.2075], ["C", 0.1667, 0.1667, 0.2075], ["C", 0.3333, 0.5, 0.2075], ["C", 0.5, 0.8333, 0.2075], ["C", 0.5, 0.3333, 0.2075], ["C", 0.6667, 0.6667, 0.2075], ["C", 0.8333, 0.0, 0.2075], ["C", 0.6667, 0.1667, 0.2075], ["C", 0.8333, 0.5, 0.2075], ["C", 0.0, 0.8333, 0.2075], ["C", 0.0, 0.3333, 0.2075], ["H", 0.1667, 0.6667, 0.2283], ["H", 0.3333, 0.0, 0.2283], ["H", 0.1667, 0.1667, 0.2283], ["H", 0.3333, 0.5, 0.2283], ["H", 0.5, 0.8333, 0.2283], ["H", 0.5, 0.3333, 0.2283], ["H", 0.6667, 0.6667, 0.2283], ["H", 0.8333, 0.0, 0.2283], ["H", 0.6667, 0.1667, 0.2283], ["H", 0.8333, 0.5, 0.2283], ["H", 0.0, 0.8333, 0.2283], ["H", 0.0, 0.3333, 0.2283], ["Sr", 0.4119, 0.5299, 0.8778], ["O", 0.3927, 0.1742, 0.9009], ["O", 0.4998, 0.5318, 0.6363], ["Sr", 0.7222, 0.9949, 0.6992], ["In", 0.5815, 0.2744, 0.8768], ["Sr", 0.8641, 0.8633, 0.9392], ["O", 0.1651, 0.1261, 0.8025], ["O", 0.5519, 0.7681, 0.8465], ["Sr", 0.9534, 0.0991, 0.6378], ["O", 0.0239, 0.497, 0.5633], ["O", 0.317, 0.8039, 0.8011], ["O", 0.8866, 0.2753, 0.8498], ["In", 0.2682, 0.4429, 0.6367], ["In", 0.259, 0.9203, 0.7311], ["O", 0.4454, 0.4281, 0.7395], ["O", 0.4333, 0.0783, 0.7516], ["O", 0.6706, 0.3377, 0.5657], ["Sr", 0.0962, 0.3059, 0.825], ["Sr", 0.8355, 0.6422, 0.8825], ["O", 0.3298, 0.1943, 0.9671], ["O", 0.3786, 0.7904, 0.6802], ["Sr", 0.8236, 0.3331, 0.6605], ["O", 0.7843, 0.0535, 0.7437], ["O", 0.3296, 0.6571, 0.9698], ["Sr", 0.1511, 0.744, 0.64], ["O", 0.6159, 0.1428, 0.6857], ["O", 0.6662, 0.6293, 0.9124], ["In", 0.3533, 0.6776, 0.8264], ["In", 0.0236, 0.3215, 0.5832], ["In", 0.9186, 0.2362, 0.7649], ["O", 0.4886, 0.5373, 0.5624], ["O", 0.0057, 0.0039, 0.5649], ["O", 0.481, 0.0043, 0.9679], ["Sr", 0.4978, 0.6892, 0.9378], ["O", 0.957, 0.3185, 0.6197], ["O", 0.8658, 0.1796, 0.9673], ["Sr", 0.4535, 0.2784, 0.6512], ["Sr", 0.3846, 0.7268, 0.5776], ["Sr", 0.2554, 0.8006, 0.8807], ["O", 0.0613, 0.8993, 0.7433], ["O", 0.6654, 0.3233, 0.9665], ["O", 0.0255, 0.0169, 0.9695], ["Sr", 0.6686, 0.1186, 0.9402], ["Sr", 0.8833, 0.7005, 0.7056], ["In", 0.1818, 0.1075, 0.8833], ["O", 0.7202, 0.7737, 0.6832], ["O", 0.9862, 0.5984, 0.6751], ["O", 0.9594, 0.7703, 0.6198], ["O", 0.8279, 0.6752, 0.9681], ["Sr", 0.8878, 0.9186, 0.7722], ["O", 0.3384, 0.169, 0.5641], ["O", 0.7114, 0.9591, 0.6214], ["O", 0.1079, 0.9047, 0.8658], ["Sr", 0.5501, 0.9494, 0.7717], ["Sr", 0.6587, 0.6489, 0.8195], ["O", 0.6193, 0.7295, 0.7735], ["O", 0.93, 0.1761, 0.6787], ["Sr", 0.1222, 0.2563, 0.9487], ["O", 0.3493, 0.495, 0.8098], ["O", 0.6305, 0.4429, 0.6848], ["O", 0.8374, 0.1699, 0.5641], ["O", 0.0578, 0.078, 0.9152], ["Sr", 0.2837, 0.9933, 0.9402], ["Sr", 0.0114, 0.6496, 0.7695], ["O", 0.1934, 0.3518, 0.5625], ["Sr", 0.7507, 0.6117, 0.6483], ["Sr", 0.528, 0.7732, 0.6452], ["Sr", 0.6847, 0.038, 0.8419], ["Sr", 0.8737, 0.535, 0.5922], ["O", 0.2619, 0.4304, 0.6783], ["O", 0.0045, 0.4287, 0.7855], ["O", 0.9101, 0.7502, 0.8019], ["O", 0.6759, 0.8566, 0.9669], ["Sr", 0.5936, 0.2893, 0.7208], ["Sr", 0.1441, 0.907, 0.8196], ["Sr", 0.7752, 0.3471, 0.8148], ["O", 0.3505, 0.0044, 0.6371], ["O", 0.2424, 0.2882, 0.8608], ["O", 0.226, 0.7126, 0.7391], ["Sr", 0.4069, 0.2916, 0.8254], ["O", 0.1764, 0.8131, 0.5645], ["O", 0.4883, 0.9834, 0.5645], ["O", 0.2377, 0.4852, 0.9191], ["O", 0.7923, 0.5407, 0.7417], ["O", 0.2188, 0.5828, 0.8583], ["O", 0.1472, 0.7986, 0.9674], ["O", 0.0431, 0.6351, 0.9084], ["O", 0.1182, 0.2909, 0.7469], ["Sr", 0.6552, 0.133, 0.5972], ["O", 0.769, 0.117, 0.7971], ["O", 0.6052, 0.4212, 0.7954], ["O", 0.2243, 0.2383, 0.625], ["O", 0.4869, 0.5069, 0.9681], ["O", 0.8201, 0.6656, 0.5632], ["In", 0.6282, 0.5435, 0.763], ["Sr", 0.173, 0.5828, 0.6979], ["Sr", 0.2924, 0.5396, 0.766], ["Sr", 0.5191, 0.3717, 0.9365], ["In", 0.1952, 0.6475, 0.9396], ["Sr", 0.0253, 0.4098, 0.8866], ["O", 0.291, 0.0628, 0.6988], ["Sr", 0.1293, 0.2078, 0.7024], ["Sr", 0.2771, 0.1925, 0.7616], ["O", 0.7295, 0.3343, 0.9068], ["O", 0.6205, 0.4703, 0.857], ["Sr", 0.8034, 0.8392, 0.5903], ["O", 0.0265, 0.4925, 0.9674], ["O", 0.3732, 0.8296, 0.92], ["O", 0.5382, 0.1558, 0.8429], ["In", 0.4088, 0.9945, 0.675], ["Sr", 0.8586, 0.5166, 0.942], ["O", 0.675, 0.3682, 0.6254], ["Sr", 0.5028, 0.5572, 0.6974], ["Sr", 0.4808, 0.3724, 0.5908], ["O", 0.2859, 0.6318, 0.6211], ["Sr", 0.1843, 0.9931, 0.5939], ["O", 0.637, 0.8338, 0.562]]}, "structure_after_r2scan": {"lattice_angstrom": [[9.228, 5.328, 0.0], [-9.228, 5.328, 0.0], [0.0, 0.0, 51.568]], "sites_fractional": [["Si", 0.0024, 0.4945, 0.5321], ["Si", 0.1654, 0.83, 0.5333], ["Si", 0.0027, 0.0011, 0.5331], ["Si", 0.1709, 0.3326, 0.531], ["Si", 0.3311, 0.6645, 0.5201], ["Si", 0.3348, 0.1667, 0.5325], ["Si", 0.5027, 0.5082, 0.5319], ["Si", 0.6632, 0.8316, 0.5315], ["Si", 0.4924, 0.9953, 0.5332], ["Si", 0.6656, 0.3322, 0.5338], ["Si", 0.8311, 0.6677, 0.5318], ["Si", 0.8315, 0.163, 0.5323], ["C", 0.1633, 0.6637, 0.5188], ["C", 0.3306, 0.9978, 0.5198], ["C", 0.1682, 0.1663, 0.5195], ["C", 0.3334, 0.4984, 0.5177], ["C", 0.4979, 0.8333, 0.5182], ["C", 0.5014, 0.3367, 0.5205], ["C", 0.667, 0.6686, 0.5185], ["C", 0.8331, 0.9986, 0.5201], ["C", 0.6637, 0.1634, 0.5209], ["C", 0.8353, 0.4987, 0.5208], ["C", 0.0009, 0.8332, 0.5201], ["C", 0.0002, 0.3293, 0.5196], ["Si", 0.1643, 0.6664, 0.4816], ["Si", 0.3326, 0.0002, 0.4833], ["Si", 0.1663, 0.1657, 0.4831], ["Si", 0.3335, 0.4981, 0.4811], ["Si", 0.5011, 0.835, 0.4815], ["Si", 0.5011, 0.3342, 0.4835], ["Si", 0.6674, 0.667, 0.4826], ["Si", 0.8339, 0.9995, 0.4833], ["Si", 0.6656, 0.1663, 0.4836], ["Si", 0.8332, 0.499, 0.4836], ["Si", 0.0006, 0.8343, 0.4834], ["Si", 0.999, 0.3315, 0.4829], ["C", 0.1667, 0.5, 0.4705], ["C", 0.3333, 0.8333, 0.4705], ["C", 0.1667, 1.0, 0.4705], ["C", 0.3333, 0.3333, 0.4705], ["C", 0.5, 0.6667, 0.4705], ["C", 0.5, 0.1667, 0.4705], ["C", 0.6667, 0.5, 0.4705], ["C", 0.8333, 0.8333, 0.4705], ["C", 0.6667, 1.0, 0.4705], ["C", 0.8333, 0.3333, 0.4705], ["C", 0.0, 0.6667, 0.4705], ["C", 0.0, 0.1667, 0.4705], ["Si", 0.1667, 0.5, 0.4338], ["Si", 0.3333, 0.8333, 0.4338], ["Si", 0.1667, 1.0, 0.4338], ["Si", 0.3333, 0.3333, 0.4338], ["Si", 0.5, 0.6667, 0.4338], ["Si", 0.5, 0.1667, 0.4338], ["Si", 0.6667, 0.5, 0.4338], ["Si", 0.8333, 0.8333, 0.4338], ["Si", 0.6667, 1.0, 0.4338], ["Si", 0.8333, 0.3333, 0.4338], ["Si", 0.0, 0.6667, 0.4338], ["Si", 0.0, 0.1667, 0.4338], ["C", 0.1667, 0.6667, 0.4215], ["C", 0.3333, 0.0, 0.4215], ["C", 0.1667, 0.1667, 0.4215], ["C", 0.3333, 0.5, 0.4215], ["C", 0.5, 0.8333, 0.4215], ["C", 0.5, 0.3333, 0.4215], ["C", 0.6667, 0.6667, 0.4215], ["C", 0.8333, 0.0, 0.4215], ["C", 0.6667, 0.1667, 0.4215], ["C", 0.8333, 0.5, 0.4215], ["C", 0.0, 0.8333, 0.4215], ["C", 0.0, 0.3333, 0.4215], ["Si", 0.1667, 0.6667, 0.3849], ["Si", 0.3333, 0.0, 0.3849], ["Si", 0.1667, 0.1667, 0.3849], ["Si", 0.3333, 0.5, 0.3849], ["Si", 0.5, 0.8333, 0.3849], ["Si", 0.5, 0.3333, 0.3849], ["Si", 0.6667, 0.6667, 0.3849], ["Si", 0.8333, 0.0, 0.3849], ["Si", 0.6667, 0.1667, 0.3849], ["Si", 0.8333, 0.5, 0.3849], ["Si", 0.0, 0.8333, 0.3849], ["Si", 0.0, 0.3333, 0.3849], ["C", 1.0, 0.5, 0.3728], ["C", 0.1667, 0.8333, 0.3728], ["C", 0.0, 0.0, 0.3728], ["C", 0.1667, 0.3333, 0.3728], ["C", 0.3333, 0.6667, 0.3728], ["C", 0.3333, 0.1667, 0.3728], ["C", 0.5, 0.5, 0.3728], ["C", 0.6667, 0.8333, 0.3728], ["C", 0.5, 1.0, 0.3728], ["C", 0.6667, 0.3333, 0.3728], ["C", 0.8333, 0.6667, 0.3728], ["C", 0.8333, 0.1667, 0.3728], ["Si", 1.0, 0.5, 0.3361], ["Si", 0.1667, 0.8333, 0.3361], ["Si", 0.0, 0.0, 0.3361], ["Si", 0.1667, 0.3333, 0.3361], ["Si", 0.3333, 0.6667, 0.3361], ["Si", 0.3333, 0.1667, 0.3361], ["Si", 0.5, 0.5, 0.3361], ["Si", 0.6667, 0.8333, 0.3361], ["Si", 0.5, 1.0, 0.3361], ["Si", 0.6667, 0.3333, 0.3361], ["Si", 0.8333, 0.6667, 0.3361], ["Si", 0.8333, 0.1667, 0.3361], ["C", 0.1667, 0.6667, 0.3239], ["C", 0.3333, 0.0, 0.3239], ["C", 0.1667, 0.1667, 0.3239], ["C", 0.3333, 0.5, 0.3239], ["C", 0.5, 0.8333, 0.3239], ["C", 0.5, 0.3333, 0.3239], ["C", 0.6667, 0.6667, 0.3239], ["C", 0.8333, 0.0, 0.3239], ["C", 0.6667, 0.1667, 0.3239], ["C", 0.8333, 0.5, 0.3239], ["C", 0.0, 0.8333, 0.3239], ["C", 0.0, 0.3333, 0.3239], ["H", 0.1667, 0.6667, 0.3031], ["H", 0.3333, 0.0, 0.3031], ["H", 0.1667, 0.1667, 0.3031], ["H", 0.3333, 0.5, 0.3031], ["H", 0.5, 0.8333, 0.3031], ["H", 0.5, 0.3333, 0.3031], ["H", 0.6667, 0.6667, 0.3031], ["H", 0.8333, 0.0, 0.3031], ["H", 0.6667, 0.1667, 0.3031], ["H", 0.8333, 0.5, 0.3031], ["H", 0.0, 0.8333, 0.3031], ["H", 0.0, 0.3333, 0.3031], ["Si", 0.0077, 0.5006, 0.9994], ["Si", 0.1609, 0.8251, 0.9986], ["Si", 0.0017, 0.9989, 0.9998], ["Si", 0.1695, 0.3361, 0.0097], ["Si", 0.333, 0.6684, 0.0008], ["Si", 0.335, 0.1721, 0.9985], ["Si", 0.5016, 0.5019, 0.9993], ["Si", 0.669, 0.8383, 0.9986], ["Si", 0.4968, 0.9989, 0.9992], ["Si", 0.6658, 0.3289, 0.9986], ["Si", 0.8317, 0.6691, 0.9989], ["Si", 0.8388, 0.1656, 0.9993], ["C", 0.1671, 0.6659, 0.0128], ["C", 0.329, 0.9998, 0.0107], ["C", 0.1683, 0.1676, 0.0126], ["C", 0.3365, 0.5028, 0.0132], ["C", 0.5008, 0.8346, 0.0119], ["C", 0.5023, 0.3346, 0.0115], ["C", 0.6661, 0.669, 0.0116], ["C", 0.8361, 0.0003, 0.0121], ["C", 0.6688, 0.165, 0.0113], ["C", 0.8356, 0.4994, 0.0101], ["C", 0.9998, 0.8322, 0.0119], ["C", 0.0006, 0.3336, 0.0131], ["Si", 0.1664, 0.6673, 0.0488], ["Si", 0.3324, 0.9999, 0.0478], ["Si", 0.1669, 0.1656, 0.0498], ["Si", 0.3351, 0.5015, 0.05], ["Si", 0.5004, 0.8341, 0.0484], ["Si", 0.5011, 0.3334, 0.0482], ["Si", 0.6669, 0.6673, 0.0482], ["Si", 0.8328, 0.999, 0.0485], ["Si", 0.6667, 0.1657, 0.0481], ["Si", 0.8338, 0.5003, 0.0477], ["Si", 0.9994, 0.8326, 0.0483], ["Si", 0.9987, 0.3332, 0.0499], ["C", 0.1667, 0.5, 0.0609], ["C", 0.3333, 0.8333, 0.0609], ["C", 0.1667, 1.0, 0.0609], ["C", 0.3333, 0.3333, 0.0609], ["C", 0.5, 0.6667, 0.0609], ["C", 0.5, 0.1667, 0.0609], ["C", 0.6667, 0.5, 0.0609], ["C", 0.8333, 0.8333, 0.0609], ["C", 0.6667, 1.0, 0.0609], ["C", 0.8333, 0.3333, 0.0609], ["C", 0.0, 0.6667, 0.0609], ["C", 0.0, 0.1667, 0.0609], ["Si", 0.1667, 0.5, 0.0977], ["Si", 0.3333, 0.8333, 0.0977], ["Si", 0.1667, 1.0, 0.0977], ["Si", 0.3333, 0.3333, 0.0977], ["Si", 0.5, 0.6667, 0.0977], ["Si", 0.5, 0.1667, 0.0977], ["Si", 0.6667, 0.5, 0.0977], ["Si", 0.8333, 0.8333, 0.0977], ["Si", 0.6667, 1.0, 0.0977], ["Si", 0.8333, 0.3333, 0.0977], ["Si", 0.0, 0.6667, 0.0977], ["Si", 0.0, 0.1667, 0.0977], ["C", 0.1667, 0.6667, 0.1099], ["C", 0.3333, 0.0, 0.1099], ["C", 0.1667, 0.1667, 0.1099], ["C", 0.3333, 0.5, 0.1099], ["C", 0.5, 0.8333, 0.1099], ["C", 0.5, 0.3333, 0.1099], ["C", 0.6667, 0.6667, 0.1099], ["C", 0.8333, 0.0, 0.1099], ["C", 0.6667, 0.1667, 0.1099], ["C", 0.8333, 0.5, 0.1099], ["C", 0.0, 0.8333, 0.1099], ["C", 0.0, 0.3333, 0.1099], ["Si", 0.1667, 0.6667, 0.1465], ["Si", 0.3333, 0.0, 0.1465], ["Si", 0.1667, 0.1667, 0.1465], ["Si", 0.3333, 0.5, 0.1465], ["Si", 0.5, 0.8333, 0.1465], ["Si", 0.5, 0.3333, 0.1465], ["Si", 0.6667, 0.6667, 0.1465], ["Si", 0.8333, 0.0, 0.1465], ["Si", 0.6667, 0.1667, 0.1465], ["Si", 0.8333, 0.5, 0.1465], ["Si", 0.0, 0.8333, 0.1465], ["Si", 0.0, 0.3333, 0.1465], ["C", 1.0, 0.5, 0.1586], ["C", 0.1667, 0.8333, 0.1586], ["C", 0.0, 0.0, 0.1586], ["C", 0.1667, 0.3333, 0.1586], ["C", 0.3333, 0.6667, 0.1586], ["C", 0.3333, 0.1667, 0.1586], ["C", 0.5, 0.5, 0.1586], ["C", 0.6667, 0.8333, 0.1586], ["C", 0.5, 1.0, 0.1586], ["C", 0.6667, 0.3333, 0.1586], ["C", 0.8333, 0.6667, 0.1586], ["C", 0.8333, 0.1667, 0.1586], ["Si", 1.0, 0.5, 0.1953], ["Si", 0.1667, 0.8333, 0.1953], ["Si", 0.0, 0.0, 0.1953], ["Si", 0.1667, 0.3333, 0.1953], ["Si", 0.3333, 0.6667, 0.1953], ["Si", 0.3333, 0.1667, 0.1953], ["Si", 0.5, 0.5, 0.1953], ["Si", 0.6667, 0.8333, 0.1953], ["Si", 0.5, 1.0, 0.1953], ["Si", 0.6667, 0.3333, 0.1953], ["Si", 0.8333, 0.6667, 0.1953], ["Si", 0.8333, 0.1667, 0.1953], ["C", 0.1667, 0.6667, 0.2075], ["C", 0.3333, 0.0, 0.2075], ["C", 0.1667, 0.1667, 0.2075], ["C", 0.3333, 0.5, 0.2075], ["C", 0.5, 0.8333, 0.2075], ["C", 0.5, 0.3333, 0.2075], ["C", 0.6667, 0.6667, 0.2075], ["C", 0.8333, 0.0, 0.2075], ["C", 0.6667, 0.1667, 0.2075], ["C", 0.8333, 0.5, 0.2075], ["C", 0.0, 0.8333, 0.2075], ["C", 0.0, 0.3333, 0.2075], ["H", 0.1667, 0.6667, 0.2283], ["H", 0.3333, 0.0, 0.2283], ["H", 0.1667, 0.1667, 0.2283], ["H", 0.3333, 0.5, 0.2283], ["H", 0.5, 0.8333, 0.2283], ["H", 0.5, 0.3333, 0.2283], ["H", 0.6667, 0.6667, 0.2283], ["H", 0.8333, 0.0, 0.2283], ["H", 0.6667, 0.1667, 0.2283], ["H", 0.8333, 0.5, 0.2283], ["H", 0.0, 0.8333, 0.2283], ["H", 0.0, 0.3333, 0.2283], ["Sr", 0.3996, 0.5203, 0.8799], ["O", 0.3609, 0.1652, 0.9007], ["O", 0.5044, 0.5102, 0.6379], ["Sr", 0.714, 0.9634, 0.6982], ["In", 0.5518, 0.239, 0.8777], ["Sr", 0.8615, 0.8643, 0.939], ["O", 0.1416, 0.0734, 0.8054], ["O", 0.525, 0.728, 0.8436], ["Sr", 0.9746, 0.0709, 0.6401], ["O", 0.0239, 0.4907, 0.564], ["O", 0.2784, 0.7494, 0.799], ["O", 0.856, 0.2472, 0.8496], ["In", 0.2653, 0.4163, 0.6361], ["In", 0.2302, 0.8794, 0.7333], ["O", 0.3985, 0.4068, 0.7392], ["O", 0.4031, 0.0376, 0.7538], ["O", 0.6665, 0.3323, 0.5655], ["Sr", 0.0468, 0.2508, 0.8224], ["Sr", 0.8071, 0.5899, 0.8837], ["O", 0.3256, 0.1878, 0.9671], ["O", 0.4197, 0.7744, 0.6835], ["Sr", 0.8368, 0.3008, 0.6584], ["O", 0.7175, 0.0628, 0.7406], ["O", 0.3276, 0.6555, 0.9698], ["Sr", 0.1435, 0.7213, 0.6351], ["O", 0.614, 0.1194, 0.6816], ["O", 0.6381, 0.6073, 0.9098], ["In", 0.3186, 0.6312, 0.8257], ["In", 0.0241, 0.3117, 0.5835], ["In", 0.8772, 0.1912, 0.7654], ["O", 0.4895, 0.5329, 0.5625], ["O", 0.0097, 0.0075, 0.5647], ["O", 0.4878, 0.9993, 0.9679], ["Sr", 0.4967, 0.6851, 0.9389], ["O", 0.0211, 0.3158, 0.6231], ["O", 0.8677, 0.1807, 0.9682], ["Sr", 0.4701, 0.2533, 0.6512], ["Sr", 0.3804, 0.6992, 0.5763], ["Sr", 0.2281, 0.7774, 0.8824], ["O", 0.0245, 0.8358, 0.7444], ["O", 0.6591, 0.3162, 0.9667], ["O", 0.0226, 0.0143, 0.9688], ["Sr", 0.6782, 0.1184, 0.9411], ["Sr", 0.8652, 0.6489, 0.707], ["In", 0.1457, 0.0947, 0.8852], ["O", 0.7261, 0.7451, 0.6837], ["O", 0.9875, 0.5763, 0.672], ["O", 0.9531, 0.7628, 0.6197], ["O", 0.826, 0.6753, 0.9676], ["Sr", 0.8941, 0.8938, 0.7774], ["O", 0.3395, 0.1663, 0.5637], ["O", 0.7312, 0.9663, 0.6233], ["O", 0.0853, 0.8918, 0.8693], ["Sr", 0.5241, 0.9026, 0.772], ["Sr", 0.6328, 0.6109, 0.8179], ["O", 0.6241, 0.7047, 0.7729], ["O", 0.9365, 0.143, 0.6809], ["Sr", 0.1153, 0.256, 0.9501], ["O", 0.3013, 0.4447, 0.8083], ["O", 0.63, 0.4136, 0.6874], ["O", 0.8367, 0.1672, 0.5646], ["O", 0.0052, 0.103, 0.9118], ["Sr", 0.2995, 0.9876, 0.9418], ["Sr", 0.9828, 0.6084, 0.7704], ["O", 0.1972, 0.3541, 0.5625], ["Sr", 0.7584, 0.5891, 0.6492], ["Sr", 0.5394, 0.7579, 0.6436], ["Sr", 0.6618, 0.0003, 0.8426], ["Sr", 0.8654, 0.5309, 0.5896], ["O", 0.2533, 0.4031, 0.6779], ["O", 0.9628, 0.3817, 0.7864], ["O", 0.8902, 0.7015, 0.8055], ["O", 0.6774, 0.8557, 0.967], ["Sr", 0.596, 0.234, 0.7214], ["Sr", 0.1263, 0.8608, 0.8231], ["Sr", 0.739, 0.327, 0.8182], ["O", 0.3481, 0.9694, 0.6377], ["O", 0.203, 0.2746, 0.8619], ["O", 0.1898, 0.6643, 0.7374], ["Sr", 0.3665, 0.2585, 0.8293], ["O", 0.1641, 0.8052, 0.5643], ["O", 0.4766, 0.9681, 0.5642], ["O", 0.2399, 0.4787, 0.9195], ["O", 0.7583, 0.4858, 0.7439], ["O", 0.2008, 0.5702, 0.8594], ["O", 0.1452, 0.7954, 0.9671], ["O", 0.0284, 0.6049, 0.9092], ["O", 0.0746, 0.2144, 0.7523], ["Sr", 0.6453, 0.1141, 0.5954], ["O", 0.7671, 0.0516, 0.7983], ["O", 0.541, 0.3665, 0.7932], ["O", 0.2473, 0.2174, 0.6251], ["O", 0.4862, 0.504, 0.9683], ["O", 0.8169, 0.6681, 0.5628], ["In", 0.592, 0.5039, 0.7607], ["Sr", 0.1839, 0.5734, 0.694], ["Sr", 0.2366, 0.4849, 0.7651], ["Sr", 0.5068, 0.3621, 0.9369], ["In", 0.1879, 0.6338, 0.9398], ["Sr", 0.0258, 0.3678, 0.8864], ["O", 0.2796, 0.0102, 0.6997], ["Sr", 0.1372, 0.189, 0.7057], ["Sr", 0.2891, 0.1799, 0.7676], ["O", 0.7005, 0.3215, 0.9073], ["O", 0.6051, 0.4294, 0.8544], ["Sr", 0.8096, 0.8444, 0.5896], ["O", 0.0252, 0.4864, 0.9678], ["O", 0.3647, 0.8169, 0.9195], ["O", 0.5088, 0.1137, 0.8446], ["In", 0.4053, 0.9566, 0.6752], ["Sr", 0.8521, 0.5074, 0.944], ["O", 0.6919, 0.3487, 0.6252], ["Sr", 0.498, 0.5323, 0.6953], ["Sr", 0.4774, 0.3645, 0.5906], ["O", 0.3005, 0.6188, 0.6214], ["Sr", 0.189, 0.9907, 0.5928], ["O", 0.6361, 0.8309, 0.5621]]}, "definitions": "The barrier for holes is the channel's valence edge less the insulator's, and that for electrons is the insulator's conduction edge less the channel's. By our own rule, the glass's valence edge passes over one filled level for every 20 anions, which in oxides usually puts it 0.2 to 0.7 eV under the highest, and with nitrogen can put it further. Its conduction edge passes over up to as many empty levels that are spread over fewer than ten atoms.", "run_times": ["r²SCAN and HSE06 on the channel's crystal (8 atoms): 8 s on 16 vCPUs (Intel Xeon).", "melt, quench and vibrations of the glass with PET-MAD, 6 runs (105 atoms): 1,343 to 1,668 s each on 4 vCPUs (AMD EPYC).", "r²SCAN relaxation of the glass in the DFT code, 6 runs (105 atoms): 202 to 889 s each on 16 vCPUs (AMD EPYC, Intel Xeon).", "levels of the glass in the DFT code, once with HSE06 and twice with dielectric-dependent PBE0, 6 runs (105 atoms): 339 to 580 s each on 16 vCPUs (AMD EPYC, Intel Xeon).", "melt and quench of the insulator on the channel with PET-MAD, 10 runs (285 atoms): 928 to 1,990 s each on 16 vCPUs (AMD EPYC).", "r²SCAN relaxation of the stack in the DFT code, 10 runs (381 atoms): 264 to 814 s each on 16 vCPUs (AMD EPYC, Intel Xeon)."]}